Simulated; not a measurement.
{"property": "formation energy and charge levels of a defect in a 2D semiconductor or insulator", "host": "monolayer HfS₂ (1T)", "formula": "HfS2", "defect": "C on a site of S", "symbol": "C_S", "series": ["Atoms on a site of S, in monolayer HfS₂, with what is put in changing", "Monolayers with C on the site of an anion, with the host changing"], "method": "Plane-wave PAW DFT in our DFT code, on a free-standing monolayer that repeats only in its plane, with no symmetry and no vibrations. r²SCAN+rVV10 made 84 rough relaxations in a cell of 36 sites at one k-point, from different sites, remade bonds, random moves and net spins, and from the lowest neutral shapes among 120 relaxations in the learned potential PET-MAD and in another. r²SCAN+rVV10 relaxed the lowest few at each charge in the main cell of 108 sites at Γ, and HSE06, which has no dispersion here, relaxed the lowest few of those, and each charge's shape at the next. r²SCAN+rVV10 also tried HSE06's lowest. rev-vdW-DF2 relaxed only r²SCAN+rVV10's lowest, or failing that HSE06's. Each of these three functionals has its own lattice, which is held. Forces were brought under 0.025 eV/Å. The charges from −2 to +2 were tried. The screened hybrid is a single point on HSE06's structure. It is r²SCAN with a share of exact exchange that follows the sheet's calculated screening, from 10% at short range to 100% at long range. Spin–orbit coupling is only in the values that name it, which are single points with any moment along the normal. Each listed charge's lowest state in the main cell was tested by our DFT code's search for lower electronic states. A charged cell is corrected to a lone defect by our own form of the dielectric-slab correction (after Komsa and others, Phys. Rev. X 4, 031044), with r²SCAN+rVV10's static polarisabilities and the far atoms' potentials.", "lab_check_and_known_error": "This kind missed its lab check for levels, sites and ionisation energies, and passed it for the type of doping. The levels were measured by tunnelling in Mo and W dichalcogenides on substrates, while these sheets are free, and are themselves uncertain by 0.1 to 0.35 eV. With spin–orbit shifts added, HSE06's one-electron levels missed 21 measured depths by 0.30 eV on average (14% of the gap, against a mark of 10%), mostly by being shallower, and ordered 87% of clearly different pairs rightly. Its charge transition levels missed 12 by 0.29 eV (15%), the screened hybrid's by 0.27 (14%), and both ordered only 55% rightly. HSE06 had the measured type of doping in 24 of 26 cases, and the site, shape or spin in 10 of 14, some of them measured on thicker crystals, and two hosts' ionisation energies missed by 3% on average. Before doubtful measurements were set aside those were 25 of 29, 10 of 15 and, for three hosts, 6%. No formation energy was checked against a measurement. In r²SCAN+rVV10, and mostly in Mo and W dichalcogenides, a cell about twice as large moved formation energies and levels by 0.02 eV on average (under 1% of the mean energy or gap), though a shallow carrier's can move by 0.2. In that functional VASP repeated 49 formation energies to 0.02 eV on average (0.7% of their mean size), and 99 levels to under 0.01 eV (0.3% of the gap). In 59 cases from across this kind, a search with three times the starts found an HSE06 state that was over 0.1 eV lower (4% of a typical gap) at 10 of 195 charges, by up to 0.85 eV, though at none in a Mo or W dichalcogenide.", "definitions": "A defect counts as named while its guests stay near their sites and no other atom leaves its own by most of a bond. Other defects of the same atoms, such as swaps, weren't searched in full. Charge transition levels are thermodynamic, between the lowest shapes and spins found at each charge, and include the weakly screened energy of charging a sheet in vacuum. Of the band gaps, only the screened hybrid's and G₀W₀'s have that energy too, so a level just beyond another method's edge (a negative depth) can be inside a free sheet's gap. The screened hybrid's depths can be a few tenths of an eV too large, as its gap is mostly wider than G₀W₀'s and lacks spin–orbit coupling. A substrate or a dielectric would narrow the gap, and make donors and acceptors shallower. A carrier spreads over the cell if its mean weight on the outer half of the atoms is over 60% of that on all. A charge that is only such a carrier isn't counted, and a method that doesn't hold a charge has no value for its levels. A defect that is positive at mid-gap acts as a donor, and one that is negative as an acceptor, while a neutral one may still be a deep trap. There two charges are given where a level lies within 0.1 eV, and a neutral defect's spread carrier counts as given up. The screening length is 2π times the in-plane polarisability. One-electron levels are Kohn–Sham eigenvalues above that method's valence band, aligned by the far atoms with no charge correction. They're among the ten bands on either side of the last filled one, less those that spread over the cell. Without spin or spin–orbit coupling each holds two electrons. HSE06's solid reservoirs have r²SCAN+rVV10's cells, which are scaled to its own minimum unless they hold layers, chains or molecules. In a limit that is rich in one of the host's elements, the monolayer sets the other's, and no further compound is considered. A method in which the monolayer is unstable against its elements has no such limits. Heights count from the bent sheet, and nearest atoms are in Å from the defect's middle, with z along the normal. Moments are Hirshfeld's. A small v is a vacancy.", "notes": ["In HSE06 and r²SCAN+rVV10 neutral C_S is metastable, since the same atoms are lower as another defect, which is described at the end. No barrier between them was calculated, and no other neutral value is of that form.", "In the screened hybrid the charge -1 is stable over less than 0.15 eV, which is within the method's error."], "host_values": {"lattice_constants_Å": {"HSE06": [3.649], "r²SCAN+rVV10": [3.633], "rev-vdW-DF2": [3.629]}, "bonds_in_HSE06_Å": {"Hf–S": [2.55]}, "band_gap_eV": {"HSE06": 2.18, "screened hybrid": 3.05, "r²SCAN+rVV10": 1.63, "rev-vdW-DF2": 1.22, "r²SCAN+rVV10 with spin–orbit coupling": 1.56, "G₀W₀ from r²SCAN, on HSE06's structure": 3.04}, "valence_band_from_the_vacuum_eV": {"HSE06": -7.06, "screened hybrid": -7.5, "r²SCAN+rVV10": -6.71, "rev-vdW-DF2": -6.52, "r²SCAN+rVV10 with spin–orbit coupling": -6.64}, "static_screening_length_in_r²SCAN+rVV10_Å": 101.8, "carriers_trapped_by_the_perfect_sheet": {"about": "In the same cells and methods, the sheet with no defect was searched for a pair of holes or of electrons that traps itself, from joined atoms and broken bonds, and in HSE06 for a single carrier, from a few distortions. A positive depth means that they are lower trapped than in the band, and a negative one that the state is metastable. No barrier to trapping was calculated, and none of this was checked against a measurement.", "states": [{"carriers": "two holes", "structure_in_HSE06": "Of the host's atoms, these have drawn together: S–S from 3.65 to 2.09 Å. Of the host's atoms, these have drawn apart: Hf–S from 2.55 to 3.66 Å (×2). The sheet bends by 0.2 Å across the cell.", "transition": "(+2/0)", "above_the_valence_band_eV": {"HSE06": -0.27, "screened hybrid": 0.06, "r²SCAN+rVV10": -0.7}}]}, "formation_energy_eV_per_formula_unit": {"HSE06": -5.32, "r²SCAN+rVV10": -5.21, "rev-vdW-DF2": -4.72}}, "formation_energy_when_neutral_eV": {"caution": "Some of these results are doubtful; see the notes after them.", "from graphite and α-S": {"HSE06": 5.33, "r²SCAN+rVV10": 5.36, "rev-vdW-DF2": 5.0}, "on the two limits": "They are lower bounds, since a guest's own compounds with the host's elements may form first, which can raise them by several eV.", "Hf-rich, with C from graphite": {"HSE06": 2.67, "r²SCAN+rVV10": 2.75, "rev-vdW-DF2": 2.64}, "S-rich, with C from graphite": {"HSE06": 5.33, "r²SCAN+rVV10": 5.36, "rev-vdW-DF2": 5.0}, "notes_on_the_results": {"caution": ["At the charge 0 the same atoms were 0.1 eV lower as another defect, in HSE06, which isn't counted."]}}, "charge_with_the_Fermi_level_at_mid_gap": {"HSE06": "0", "screened hybrid": "0 or -1", "r²SCAN+rVV10": "0 or -1", "rev-vdW-DF2": "0"}, "charges_stable_within_the_gap": {"HSE06": [2, 1, 0, -2], "screened hybrid": [2, 1, 0, -1, -2]}, "charge_transition_levels": [{"transition": "(+2/+1)", "from_the_vacuum_eV": {"HSE06": -6.68, "screened hybrid": -6.76, "r²SCAN+rVV10": -6.74, "rev-vdW-DF2": -6.66, "r²SCAN+rVV10 with spin–orbit coupling": -6.74}, "above_the_valence_band_eV": {"HSE06": 0.38, "screened hybrid": 0.74, "r²SCAN+rVV10": -0.04, "rev-vdW-DF2": -0.14, "r²SCAN+rVV10 with spin–orbit coupling": -0.1}, "below_the_conduction_band_eV": {"HSE06": 1.8, "screened hybrid": 2.32, "r²SCAN+rVV10": 1.66, "rev-vdW-DF2": 1.36, "r²SCAN+rVV10 with spin–orbit coupling": 1.66}}, {"transition": "(+1/0)", "caution": "Some of these results are doubtful; see the notes after them.", "from_the_vacuum_eV": {"HSE06": -6.22, "screened hybrid": -6.21, "r²SCAN+rVV10": -6.2, "rev-vdW-DF2": -6.31, "r²SCAN+rVV10 with spin–orbit coupling": -6.19}, "above_the_valence_band_eV": {"HSE06": 0.84, "screened hybrid": 1.28, "r²SCAN+rVV10": 0.51, "rev-vdW-DF2": 0.21, "r²SCAN+rVV10 with spin–orbit coupling": 0.45}, "below_the_conduction_band_eV": {"HSE06": 1.34, "screened hybrid": 1.77, "r²SCAN+rVV10": 1.11, "rev-vdW-DF2": 1.02, "r²SCAN+rVV10 with spin–orbit coupling": 1.12}, "notes_on_the_results": {"caution": ["At the charge 0 the same atoms were 0.1 eV lower as another defect, in HSE06, which isn't counted."]}}, {"transition": "(0/-1)", "caution": "Some of these results are doubtful; see the notes after them.", "from_the_vacuum_eV": {"HSE06": -5.68, "screened hybrid": -5.87, "r²SCAN+rVV10": -5.86, "rev-vdW-DF2": -5.74, "r²SCAN+rVV10 with spin–orbit coupling": -5.85}, "above_the_valence_band_eV": {"HSE06": 1.37, "screened hybrid": 1.63, "r²SCAN+rVV10": 0.85, "rev-vdW-DF2": 0.77, "r²SCAN+rVV10 with spin–orbit coupling": 0.79}, "below_the_conduction_band_eV": {"HSE06": 0.81, "screened hybrid": 1.43, "r²SCAN+rVV10": 0.78, "rev-vdW-DF2": 0.45, "r²SCAN+rVV10 with spin–orbit coupling": 0.78}, "notes_on_the_results": {"caution": ["At the charge 0 the same atoms were 0.1 eV lower as another defect, in HSE06, which isn't counted. In HSE06 the charge -1 is never the lowest (negative U)."]}}, {"transition": "(-1/-2)", "from_the_vacuum_eV": {"HSE06": -5.74, "screened hybrid": -5.76, "r²SCAN+rVV10": -5.73, "rev-vdW-DF2": -5.87, "r²SCAN+rVV10 with spin–orbit coupling": -5.72}, "above_the_valence_band_eV": {"HSE06": 1.32, "screened hybrid": 1.73, "r²SCAN+rVV10": 0.98, "rev-vdW-DF2": 0.65, "r²SCAN+rVV10 with spin–orbit coupling": 0.92}, "below_the_conduction_band_eV": {"HSE06": 0.86, "screened hybrid": 1.32, "r²SCAN+rVV10": 0.64, "rev-vdW-DF2": 0.57, "r²SCAN+rVV10 with spin–orbit coupling": 0.64}, "notes_on_the_results": {"caution": ["In HSE06 the charge -1 is never the lowest (negative U)."]}}, {"transition": "(0/-2)", "caution": "Some of these results are doubtful; see the notes after them.", "from_the_vacuum_eV": {"HSE06": -5.71, "screened hybrid": -5.81, "r²SCAN+rVV10": -5.79, "rev-vdW-DF2": -5.81, "r²SCAN+rVV10 with spin–orbit coupling": -5.79}, "above_the_valence_band_eV": {"HSE06": 1.35, "screened hybrid": 1.68, "r²SCAN+rVV10": 0.92, "rev-vdW-DF2": 0.71, "r²SCAN+rVV10 with spin–orbit coupling": 0.85}, "below_the_conduction_band_eV": {"HSE06": 0.84, "screened hybrid": 1.37, "r²SCAN+rVV10": 0.71, "rev-vdW-DF2": 0.51, "r²SCAN+rVV10 with spin–orbit coupling": 0.71}, "notes_on_the_results": {"caution": ["At the charge 0 the same atoms were 0.1 eV lower as another defect, in HSE06, which isn't counted."]}}], "agreement_of_the_methods": "HSE06, r²SCAN+rVV10 and rev-vdW-DF2 agree on the sign of the formation energy from the elements, and span 0.36 eV, or 7% of the largest. HSE06, screened hybrid, r²SCAN+rVV10 and rev-vdW-DF2 agree on its charge at mid-gap, though a level lies close to there. From the vacuum, the 4 functionals' (+2/+1) levels span 0.10 eV, or 5% of HSE06's gap. From the vacuum, the 4 functionals' (+1/0) levels span 0.11 eV, or 5% of HSE06's gap. From the vacuum, the 4 functionals' (0/-1) levels span 0.19 eV, or 9% of HSE06's gap. From the vacuum, the 4 functionals' (-1/-2) levels span 0.14 eV, or 6% of HSE06's gap. From the vacuum, the 4 functionals' (0/-2) levels span 0.10 eV, or 5% of HSE06's gap.", "states": [{"charge": 2, "method": "HSE06", "net_spin_μB": 0, "structure": "One C lies 1.51 Å inwards and 1.15 Å sideways from a site of S, with 1 S at 1.71 Å and 2 Hf at 2.18 Å. From it, that site's other neighbours are 1 Hf at 3.52 Å. The sheet bends by 0.2 Å across the cell.", "Bader_charges_e": ["C -0.89"], "one_electron_levels_in_the_gap_eV": {"HSE06": ["1.69: empty, 43% on S, 29% on C, 27% on Hf"], "r²SCAN+rVV10 with spin–orbit coupling": ["0.98 (×2): empty"]}, "charge_correction_eV": 1.9, "nearest_atoms": ["C 0.00 0.57 -0.21", "S 0.00 1.49 -1.65", "Hf -2.18 0.52 -0.24", "Hf 2.18 0.52 -0.23", "Hf 0.00 -2.95 -0.38", "S 1.84 2.49 1.31", "S -1.84 2.49 1.31", "S 1.82 -1.61 -1.53", "S -1.82 -1.61 -1.53", "Hf 0.00 3.75 0.08", "S 1.74 -3.67 1.27", "S -1.74 -3.67 1.26", "S 3.69 -0.58 1.33", "S -3.69 -0.58 1.32"]}, {"charge": 1, "method": "HSE06", "net_spin_μB": 1, "structure": "One C lies 1.35 Å inwards and 0.52 Å sideways from a site of S, with 1 S at 1.81 Å and 3 Hf at 2.19 (×2) and 2.48 Å.", "largest_moments_μB": ["C 0.45", "S 0.16", "Hf 0.07"], "Bader_charges_e": ["C -1.16"], "one_electron_levels_in_the_gap_eV": {"HSE06": ["0.05: up, filled, 57% on S, 30% on C, 12% on Hf", "1.65: down, empty, 36% on S, 32% on Hf, 31% on C"], "r²SCAN+rVV10 with spin–orbit coupling": ["1.02: empty"]}, "charge_correction_eV": 0.48, "nearest_atoms": ["C 0.00 0.26 0.01", "S 0.00 1.53 -1.28", "Hf -2.14 0.73 -0.07", "Hf 2.14 0.73 -0.08", "Hf 0.00 -2.20 -0.34", "S 2.02 -1.32 -1.63", "S -2.03 -1.32 -1.63", "S 1.88 2.78 1.42", "S -1.88 2.78 1.43", "S -1.73 -3.26 1.26", "S 1.73 -3.26 1.25", "Hf 0.00 3.95 0.17", "S -3.75 -0.32 1.42", "S 3.75 -0.32 1.41"]}, {"charge": 0, "method": "HSE06", "net_spin_μB": 0, "structure": "One C lies 1.30 Å inwards and 0.44 Å sideways from a site of S, with 1 S at 1.90 Å and 3 Hf at 2.14 (×2) and 2.24 Å. The sheet bends by 0.1 Å across the cell.", "Bader_charges_e": ["C -1.40"], "one_electron_levels_in_the_gap_eV": {"HSE06": ["0.43: filled, 41% on S, 38% on C, 21% on Hf"], "r²SCAN+rVV10 with spin–orbit coupling": ["0.34 (×2): filled"]}, "nearest_atoms": ["C 0.00 0.22 0.07", "S 0.00 1.55 -1.28", "Hf 2.08 0.75 -0.02", "Hf -2.08 0.75 -0.02", "Hf 0.00 -1.98 -0.33", "S -2.08 -1.27 -1.65", "S 2.07 -1.28 -1.65", "S 1.73 -3.22 1.22", "S -1.72 -3.22 1.22", "S 1.88 2.85 1.45", "S -1.88 2.85 1.45", "Hf 0.00 3.92 0.14", "S 3.74 -0.30 1.44", "S -3.74 -0.30 1.45"], "next_states_found": [{"higher_by_eV": {"HSE06": 0.76}, "net_spin_μB": 2, "structure": "One C lies 0.62 Å inwards and 0.06 Å sideways from a site of S, with 3 Hf at 2.22 and 2.24 (×2) Å."}]}, {"charge": -1, "method": "HSE06", "net_spin_μB": 1, "structure": "One C lies 0.58 Å inwards from a site of S, with 3 Hf at 2.15 Å.", "largest_moments_μB": ["C 0.53", "Hf 0.08", "Hf 0.08", "Hf 0.08"], "Bader_charges_e": ["C -1.49"], "one_electron_levels_in_the_gap_eV": {"HSE06": ["1.31: down, empty, 38% on C, 35% on Hf, 27% on S"], "r²SCAN+rVV10 with spin–orbit coupling": ["0.66: empty"]}, "charge_correction_eV": 0.47, "nearest_atoms": ["C 0.00 0.00 0.80", "Hf 0.00 -1.98 -0.03", "Hf -1.72 0.99 -0.03", "Hf 1.71 0.99 -0.03", "S 1.86 -1.07 -1.54", "S -1.86 -1.07 -1.54", "S 0.00 2.15 -1.54", "S -1.82 -3.14 1.39", "S 1.82 -3.14 1.39", "S 3.62 -0.01 1.39", "S -3.62 -0.01 1.39", "S -1.81 3.14 1.39", "S 1.81 3.14 1.39"]}, {"charge": -2, "method": "HSE06", "net_spin_μB": 0, "structure": "One C lies 0.58 Å inwards from a site of S, with 3 Hf at 2.06 Å. Of the host's atoms, these have drawn together: Hf–Hf from 3.65 to 3.28 Å (×3).", "Bader_charges_e": ["C -1.74"], "one_electron_levels_in_the_gap_eV": {"HSE06": ["0.13: filled, 41% on C, 33% on S, 26% on Hf"], "r²SCAN+rVV10 with spin–orbit coupling": ["0.00 (×2): filled", "0.05 (×2): filled"]}, "charge_correction_eV": 1.91, "nearest_atoms": ["C 0.00 0.00 0.79", "Hf 0.00 -1.89 -0.02", "Hf -1.64 0.95 -0.01", "Hf 1.64 0.95 -0.01", "S 0.00 2.20 -1.55", "S -1.90 -1.08 -1.56", "S 1.89 -1.08 -1.57", "S 1.81 3.15 1.39", "S -1.82 3.15 1.40", "S -1.82 -3.14 1.37", "S -3.64 -0.01 1.39", "S 3.64 -0.01 1.37", "S 1.83 -3.15 1.36"]}], "lowest_neutral_shapes_of_the_search": [{"method": "r²SCAN+rVV10, roughly, in the small cell", "above_the_lowest_eV": 0.0, "net_spin_μB": 0, "structure": "One C lies 1.28 Å inwards and 0.44 Å sideways from a site of S, with 1 S at 1.91 Å and 3 Hf at 2.14 (×2) and 2.24 Å."}, {"method": "r²SCAN+rVV10, roughly, in the small cell", "above_the_lowest_eV": 0.3, "net_spin_μB": 0, "structure": "One C lies 0.12 Å from the sheet's middle plane, in a hollow, with 1 S at 1.85 Å and 3 Hf at 2.08 (×2) and 2.30 Å. A site of S is empty, and around it Hf–Hf is 4.04 (×2) and 4.06 Å, against 3.63 Å in the perfect sheet."}, {"method": "r²SCAN+rVV10, roughly, in the small cell", "above_the_lowest_eV": 1.11, "net_spin_μB": 0, "structure": "One C lies 1.09 Å from the sheet's middle plane, with 1 S at 1.76 Å and 3 Hf at 2.09, 2.18 and 2.62 Å. A site of S is empty, and around it Hf–Hf is 3.41 and 3.96 (×2) Å, against 3.63 Å in the perfect sheet. Of the host's atoms, these have drawn together: Hf–Hf from 3.63 to 3.16 Å. Of the host's atoms, these have drawn apart: Hf–S from 2.54 to 3.22 Å."}], "the_same_neutral_atoms_as_another_defect": {"lower_by_eV": {"HSE06": 0.14, "r²SCAN+rVV10": 0.05}, "method": "HSE06", "net_spin_μB": 0, "structure": "One S lies 0.60 Å outwards and 1.15 Å sideways from a site of S, with 1 C at 1.73 Å and 2 Hf at 2.55 and 2.57 Å. From it, that site's other neighbours are 1 Hf at 3.76 Å. One C lies 0.41 Å inwards and 0.29 Å sideways from a site of S, with 1 S at 1.73 Å and 3 Hf at 2.03 and 2.23 (×2) Å. A site of S is empty, and around it Hf–Hf is 4.12 and 4.21 (×2) Å, against 3.65 Å in the perfect sheet. Those two sites are 3.65 Å apart, in one plane of atoms. Of the host's atoms, these have drawn together: Hf–Hf from 3.65 to 3.27 Å."}, "run_times": ["r²SCAN+rVV10 single point in our DFT code (36 atoms): 14 s on 4 vCPUs (AMD EPYC).", "r²SCAN+rVV10 rough relaxations of the search, up to eight in turn, in our DFT code, 17 runs (36 atoms): 87 to 740 s each on 4 vCPUs (AMD EPYC).", "relaxations with a learned potential, and not DFT (36 atoms): 9 s on one shared H100.", "relaxations with the learned potential PET-MAD, and not DFT (36 atoms): 77 s on 16 vCPUs (AMD EPYC).", "r²SCAN+rVV10 single point in our DFT code, 7 runs (108 atoms): 43 to 155 s each on 16 vCPUs (AMD EPYC).", "r²SCAN+rVV10 relaxation in our DFT code, 8 runs (108 atoms): 104 to 267 s each on 16 vCPUs (AMD EPYC).", "HSE06 single point in our DFT code (108 atoms): 17 s on one H200.", "HSE06 relaxation in our DFT code, 8 runs (108 atoms): 15 to 29 s each on one H200.", "HSE06 relaxation in our DFT code, 4 runs (108 atoms): 258 to 527 s each on 16 vCPUs (AMD EPYC).", "r²SCAN+rVV10 search for a lower electronic state in our DFT code, 6 runs (108 atoms): 248 to 553 s each on 16 vCPUs (AMD EPYC).", "HSE06 search for a lower electronic state in our DFT code, 6 runs (108 atoms): 35 to 52 s each on one H200.", "screened hybrid single point in our DFT code (108 atoms): 38 s on one H200.", "screened hybrid single point with a search for a lower electronic state in our DFT code, 4 runs (108 atoms): 44 to 107 s each on one H200.", "rev-vdW-DF2 single point in our DFT code (108 atoms): 30 s on 16 vCPUs (AMD EPYC).", "rev-vdW-DF2 relaxation with a search for a lower electronic state in our DFT code, 5 runs (108 atoms): 75 to 235 s each on 16 vCPUs (AMD EPYC).", "r²SCAN+rVV10 spin–orbit single point in our DFT code (108 atoms): 22 s on one H100.", "r²SCAN+rVV10 spin–orbit single point with a search for a lower electronic state in our DFT code, 5 runs (108 atoms): 21 to 39 s each on one H200.", "screened hybrid single point with a search for a lower electronic state in our DFT code (108 atoms): 45 s on one H100."]}